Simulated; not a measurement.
{"formula": "LaPO4", "space_group": "P2_1/c", "property": "the elastic constants, and the bulk, shear and Young's moduli", "method": {"name": "small strains, starting from the crystal as relaxed in PBE", "program": "our DFT code", "run_in": "PBE", "as_run": ["Our DFT code strained the relaxed crystal, in PBE."], "by_quantity": ["bulk modulus: PBE, Hill's mean"], "in_general": "The cell is strained slightly along each independent direction, its atoms are relaxed, and the elastic constants are read from the stresses, in the ground state's own method and magnetic order. The moduli are Hill's means for a dense polycrystal at 0 K. They say how a perfect crystal gives at first, and nothing of when it yields or breaks. Our DFT code, VASP or ABINIT gives the forces and stresses, and our own scripts fit the constants to them. Outside our DFT code they also relax the atoms, and they correct VASP's stress for its cutoff."}, "notes": ["Our DFT code strained the relaxed crystal, in PBE."], "values": {"bulk_modulus_in_GPa": 102, "shear_modulus_in_GPa": 47, "Young's_modulus_in_GPa": 121}, "structure": {"cell": {"a": 6.543, "b": 7.161, "c": 8.337, "beta": 125.89}, "sites": [["La", "4e", 0.187, 0.1589, 0.2854], ["P", "4e", 0.3061, 0.6618, 0.1957], ["O", "4e", 0.1159, 0.6711, 0.6188], ["O", "4e", 0.1913, 0.5064, 0.2505], ["O", "4e", 0.3332, 0.6034, 0.0292], ["O", "4e", 0.4211, 0.2129, 0.1291]], "relaxed_in": "PBE", "starting_structure": "a measured one from the Crystallography Open Database"}, "notes_on_the_results": {"notes": ["Elastic constants in GPa (atoms relaxed under strains of about 1%, x along a and y in the plane of a and b): C₁₁ = 223, C₁₂ = 69.8, C₁₃ = 68.1, C₂₂ = 173, C₂₃ = 63.7, C₃₃ = 146, C₄₄ = 42.3, C₅₅ = 42.4, C₆₆ = 43.1, C₁₅ = −3.0, C₂₅ = −14.7, C₃₅ = −13.8, C₄₆ = −9.7.", "A polycrystal, by Hill's mean: bulk modulus 102 GPa, shear modulus 46.6 GPa, Young's modulus 121 GPa, Poisson's ratio 0.30."]}, "run_times": {"this_calculation": ["Our DFT code, PBE relaxation in a fixed cell for the elastic constants, 9 runs (24 atoms, 60 k-points): from 13 s (4 steps) to 1.9 min (6 steps) on 16 vCPUs, summing to 8.2 min."]}}